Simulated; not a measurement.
{"formula": "Ti3SnO7", "space_group": "P2_1/m", "property": "Mössbauer parameters", "of": {"nucleus": "119Sn"}, "method": {"name": "r²SCAN", "program": "dft", "known_error": "In our tests its isomer shifts missed 27 measured ones by 0.12 mm/s on average, and its splittings were typically a quarter off, and too large for tin(II)."}, "notes": ["The parameters are for atoms at rest. The splitting has the sign of eQVzz, for the excited nucleus's tabulated quadrupole moment Q of −132 mb (Stone, IAEA, INDC(NDS)-0833, 2021).", "The isomer shift is against CaSnO₃ or SnO₂, from the density at the nucleus by a straight line that is fitted to measured shifts. How well it ranks similar crystals hasn't been tested.", "Spin–orbit coupling is left out, which can move the gradients at and beside Sn. In our tests it moved some heavy elements' by next to nothing, and Bi's in Bi₂Se₃ by over half.", "The remaining notes are on the crystal's structure and ground state.", "The gap in r²SCAN is typically 20 to 30% too narrow, by our tests."], "values": {"sites": {"Sn": {"isomer_shift_mm_per_s": 3.84, "quadrupole_splitting_mm_per_s": 1.83, "Vzz_1e21_V_per_m2": -21.7, "asymmetry": 0.31, "Vzz_axis": "towards a neighbouring O"}}}, "structure": {"cell": {"a": 6.561, "b": 3.779, "c": 10.748, "beta": 97.93}, "sites": [["Ti", "2e", 0.0489, 0.25, 0.3952], ["Ti", "2e", 0.1942, 0.25, 0.0649], ["Ti", "2e", 0.7498, 0.25, 0.156], ["Sn", "2e", 0.4994, 0.25, 0.6387], ["O", "2e", 0.0686, 0.25, 0.2169], ["O", "2e", 0.2397, 0.25, 0.8817], ["O", "2e", 0.3419, 0.25, 0.4505], ["O", "2e", 0.458, 0.25, 0.1235], ["O", "2e", 0.7481, 0.25, 0.3272], ["O", "2e", 0.8567, 0.25, 0.9806], ["O", "2e", 0.9689, 0.25, 0.5728]], "relaxed_in": "r²SCAN", "starting_structure": "a guess, made by putting other elements into another crystal's structure, and relaxing or resizing it with learned potentials"}, "ground_state": {"method": "r²SCAN", "program": "dft", "energy_above_hull_meV_per_atom": 36, "magnetic_order": "none"}, "notes_on_the_results": {"notes": ["By Löwdin's projections, Sn's valence shell holds 1.79 s and 1.25 p electrons, of which the p orbital along the axis of Vzz holds 0.53 electrons, and the two across it 0.36 each on average. These counts move charge from anions to cations, so they compare only between sites with like neighbours, and to about 0.03 electron. So small an imbalance says little about the gradient. In a few test crystals an s electron was worth about +3.6 mm/s of shift, and a p electron −0.4."]}, "run_times": {"this_property": ["r²SCAN single point with electric field gradients (22 atoms, 150 k-points): 8 s on 16 vCPUs (AMD EPYC).", "r²SCAN single point (22 atoms, 150 k-points): 16 s on 16 vCPUs (AMD EPYC).", "Together these used 6.4 vCPU-minutes."]}}